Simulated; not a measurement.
{"formula": "Ti6O7", "space_group": "P-1", "property": "relaxed structure and formation energy", "method": {"name": "r²SCAN+U (U = 1.4 eV on Ti)", "program": "dft", "known_error": "On oxides and halides with a U in our tests, it missed measured formation enthalpies by 0.03 eV per atom and volumes by 1% on average. Its competing phases and elements may have used one too. Put on one zero, their energies agreed within 0.13 meV per atom in nine of ten, but about one magnetic run in fifty ended in another state."}, "notes": ["A learned potential took the relaxation's first steps, and DFT finished it. No distortion of lower symmetry was looked for, except any that an order of spins or orbitals brings, so the crystal may be unstable against one.", "The hull is built from a list of measured and predicted phases of these elements, in the same method. Most of those were relaxed by a learned potential and then loosely by DFT, which in a few left the potential's cell as it was.", "The energies of the metals with a U, and of O₂, F₂ and Cl₂, each have a shift that is fitted to measured formation enthalpies.", "The states at the Fermi level are averaged over about 0.1 eV.", "A label such as Ti1 counts that element's sites, in the structure's order.", "The formation energy is relative to Ti's fitted energy and O₂'s fitted energy.", "r²SCAN+U can choose the wrong magnetic order, or give one to a crystal that really has none.", "A U can give moments to a compound with one d electron that really has none, as it does the metal SrVO₃, and VO₂, whose ions really pair.", "With a U, an order of the d orbitals can distort a crystal far more than it really does."], "caution": "Some of these results are doubtful; see the notes after them.", "values": {"formation_energy_eV_per_atom": -2.775, "energy_above_hull_meV_per_atom": 48, "band_gap_eV": 0.0, "states_at_fermi_level_per_eV_per_atom": 0.21, "unenhanced_sommerfeld_coefficient_mJ_per_K2_per_mol_of_atoms": 0.49, "density_g_per_cm3": 4.65, "volume_Å3_per_atom": 10.98, "magnetic_order": "antiferromagnetic", "kind_of_order_is_decided_in_this_method": true, "net_moment_μB_per_formula_unit": 0.0, "dimensions_of_bonding": 3, "is_polar": false, "nearest_neighbours_Å": {"Ti–O": 1.98}, "neighbours": {"Ti1": "5 O at 2.03 to 2.11 Å and 6 Ti at 2.75 to 3.01 Å [TiO₅ square pyramid]", "Ti2 and Ti3": "5 O at 1.98 to 2.14 Å and 8 Ti at 2.75 to 3.11 Å", "O1, O2, O3 and O5": "4 Ti at 1.98 to 2.08 Å", "O4": "5 Ti at 2.10 to 2.14 Å"}, "lowest_mixture_of_other_formulas": [{"formula": "Ti2O3", "space_group": "Immm", "share_of_atoms": 0.897, "formation_energy_eV_per_atom": -3.146, "structure_is_from": "OQMD"}, {"formula": "Ti", "share_of_atoms": 0.103}], "energy_above_that_mixture_meV_per_atom": 48}, "structure": {"cell": {"a": 5.013, "b": 5.815, "c": 5.838, "alpha": 61.48, "beta": 75.11, "gamma": 75.13}, "sites": [["Ti", "2i", 0.2126, 0.6253, 0.622], ["Ti", "2i", 0.2421, 0.128, 0.6383], ["Ti", "2i", 0.2531, 0.6331, 0.1156], ["O", "1a", 0, 0, 0], ["O", "1b", 0, 0, 0.5], ["O", "1c", 0, 0.5, 0], ["O", "2i", 0.4939, 0.7501, 0.7364], ["O", "2i", 0.4968, 0.7196, 0.2733]], "relaxed_in": "r²SCAN+U (U = 1.4 eV on Ti)", "before_relaxation": {"source": "a calculated one from the Open Quantum Materials Database", "space_group": "C2/m", "cell": {"a": 9.886, "b": 5.82, "c": 5.07, "beta": 108.12}, "sites": [["Ti", "4i", 0.3695, 0, 0.2268], ["Ti", "8j", 0.1205, 0.2454, 0.2476], ["O", "2a", 0, 0, 0], ["O", "4e", 0.25, 0.25, 0], ["O", "4h", 0, 0.2675, 0.5], ["O", "4i", 0.2514, 0, 0.5035]]}}, "notes_on_the_results": {"notes": ["The crystal's relaxation began in space group C2/m with 13 atoms in the primitive cell, and didn't keep that symmetry.", "Another structure of this formula, one from OQMD in space group C2/m, lies 4 meV per atom below the crystal, which counts as a tie, and has nearly the same volume.", "The lowest calculated mixture of competing phases rests on the fitted energy of Ti, with which that metal's compounds are usually off by 0.1 eV for each of its atoms, and seldom by over 0.3. Alloys and other metal-rich compounds of Ti are left out in r²SCAN+U, and one of them might lower the mixture.", "Occupations of the d shells' natural orbitals, out of 1 for each spin, with U = 1.4 eV on Ti: Ti1, majority 0.58, 0.55, 0.25, 0.21, 0.12 and minority 0.25, 0.21, 0.20, 0.12, 0.11; Ti2, majority 0.70, 0.30, 0.26, 0.21, 0.15 and minority 0.29, 0.24, 0.20, 0.12, 0.09; Ti3, majority 0.70, 0.33, 0.24, 0.20, 0.13 and minority 0.27, 0.22, 0.20, 0.17, 0.11.", "The electrons with a U may settle in several states, and this is the lowest that a search found in this cell. The orbitals with a U have less symmetry than the starting structure, and the atoms were free to follow.", "The crystal comes out as a metal with its U, which suits insulators: a U favours moments, and an order of charges or orbitals that would open a gap can be missed."]}, "run_times": {"relaxation_and_ground_state": ["The learned potential PET-MAD, first guess at the structure, which DFT may not use (13 atoms): 11 s on 4 vCPUs (Intel Xeon).", "r²SCAN+U single point, 9 runs (13 atoms): from 11 s to 23 s (both of those: 64 k-points, spin-polarised) on 4 vCPUs (AMD EPYC), summing to 2.7 min.", "r²SCAN+U single point, 74 runs: from 7 s (13 atoms, 224 k-points, spin-polarised, light settings) to 1.9 min (13 atoms, 210 k-points, spin-polarised, light settings) on 16 vCPUs, summing to 30 min.", "r²SCAN+U search for the lowest filling of the orbitals, 3 runs (spin-polarised, light settings): from 48 s (26 atoms, 12 k-points) to 3.7 min (13 atoms, 3×3×3 k-mesh) on 4 vCPUs (AMD EPYC), summing to 7.2 min.", "r²SCAN+U relaxation, 12 runs (spin-polarised): from 31 s (13 atoms, 675 k-points, 4 steps) to 2.7 min (13 atoms, 288 k-points, 11 steps) on 16 vCPUs, summing to 15 min.", "r²SCAN+U single point, 16 runs (spin-polarised, light settings): from 82 s to 5.5 min (both of those: 26 atoms, 105 k-points) on 16 vCPUs, summing to 45 min.", "r²SCAN+U relaxation (13 atoms, 288 k-points, spin-polarised, 18 steps): 15 min on 16 vCPUs (AMD EPYC).", "r²SCAN+U single point with band energies (26 atoms, 350 k-points, bands at 434 k-points, spin-polarised): 2.3 min on 16 vCPUs (AMD EPYC).", "Together these used 30 vCPU-hours."]}}